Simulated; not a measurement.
{"formula": "Ti3Ir", "space_group": "Pm-3n", "property": "relaxed structure and ground state", "method": {"name": "BLYP", "program": "dft", "in_general": "The crystal is relaxed with density functional theory in a plane-wave PAW code, using BLYP, a GGA functional, with spin. DFT starts from a learned potential's guess (PET-MAD or PET-OMat) where that lies near the starting structure, and from the starting structure too where the guess goes far. A few collinear magnetic orders are tried wherever a moment survives, and the relaxation keeps the starting symmetry unless such an order lowers it. All this is at 0 K, for perfectly ordered crystals, without zero-point energy, spin–orbit coupling, a Hubbard U or long-range dispersion forces."}, "values": {"volume_Å3_per_atom": 16.3, "density_g_per_cm3": 8.56, "formation_energy_eV_per_atom": -0.619, "band_gap_eV": 0.0, "magnetic_order": "none"}, "structure": {"cell": {"a": 5.071}, "sites": [["Ti", "6c", 0.25, 0, 0.5], ["Ir", "2a", 0, 0, 0]], "relaxed_in": "BLYP", "starting_structure": "a measured one from the Crystallography Open Database", "before_relaxation": {"space_group": "Pm-3n", "cell": {"a": 5.009}, "sites": [["Ti", "6c", 0.25, 0, 0.5], ["Ir", "2a", 0, 0, 0]]}}, "measured": ["Measured at an unlisted temperature: a = 5.009 Å (Eremenko et al., Soviet Powder Metallurgy and Metal Ceramics 5, 487, 1966; COD 1537950). The relaxed volume is 3.8% larger."], "notes_on_the_results": {"notes": ["Relaxed Ti₃Ir: space group Pm-3n, 8 atoms in the primitive cell, 16.30 Å³ per atom, 8.56 g/cm³", "Neighbours: Ti has 10 Ti (2 at 2.54 and 8 at 3.11 Å) and 4 Ir at 2.83 Å. Ir has 12 Ti at 2.83 Å [icosahedron].", "Formation energy: −0.619 eV per atom, from hcp Ti (space group P6_3/mmc) and fcc Ir (space group Fm-3m).", "Magnetism: no moments. No lower state came from starting with parallel or opposed spins.", "Band gap (BLYP): none, so it is a metal. The density of states at the Fermi level, averaged over about 0.1 eV, is 1.65 per eV per atom."]}, "run_times": {"this_calculation": ["BLYP single point, 16 runs: from 3 s (8 atoms, 256 k-points, light settings) to 28 s (16 atoms, 128 k-points, spin-polarised, light settings) on 4 vCPUs (AMD EPYC), summing to 2.5 min.", "BLYP relaxation (8 atoms, 500 k-points, 5 steps): 6 s on 4 vCPUs (AMD EPYC).", "BLYP single point with band energies (8 atoms, 500 k-points, bands at 78 k-points): 9 s on 4 vCPUs (AMD EPYC).", "Together these used 11 vCPU-minutes."]}}